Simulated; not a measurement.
{"formula": "Ca2(SO3)(SO4)", "space_group": "P-1", "property": "Seebeck coefficient against doping and temperature", "of": {"carriers": "electrons"}, "method": {"name": "Boltzmann equation at a constant relaxation time, on HSE06's bands with spin–orbit coupling, as our own script fitted them to its levels and r²SCAN's", "program": "The DFT code and BoltzTraP2 26.3.1", "known_error": "In our only tests with gaps over 1 eV in r²SCAN, on three oxides and TiCoSb, whose gaps reach 2.2 eV, it fell short of all 14 measured coefficients, typically by a third. Our checks add no k-points between the lines that a note describes, so a value can occasionally be off by several times what they show, above all where many bands cross near an edge, as in a supercell."}, "notes": ["Each mass is that of one parabolic band with as many electrons and the same conductivity or Seebeck coefficient.", "The values without an axis are for grains of all orientations side by side. In so low a symmetry the axes are the conductivity's principal ones, which are found anew at each doping and temperature.", "While one sign of carrier conducts, the coefficient depends on how the relaxation time changes with energy, and not on its length. The second set of values has scattering in proportion to the density of states, which in doped crystals missed measurements by more, nearly always falling short, and sometimes had the wrong sign.", "The highest power factor is sought among the dopings of 10¹⁷ to 10²¹ per cm³ that give the coefficient the carriers' own sign, and leave the Fermi level within 0.5 eV of the gap.", "Doping only moves the Fermi level in the static crystal's bands, which is crude at 10²¹ per cm³. Phonon drag and polarons are left out, and whether the crystal can be so doped or so heated isn't calculated.", "The remaining notes are on the crystal's structure and ground state.", "The gap in r²SCAN is typically 20 to 30% too narrow, by our tests."], "values": {"net_doping_per_cm3": [1e+18, 1e+19, 1e+20, 1e+21], "seebeck_coefficient_microvolt_per_K": {"300 K": [-644, -447, -254, -88], "600 K": [-724, -526, -329, -139], "900 K": [-764, -566, -368, -173]}, "seebeck_coefficient_with_scattering_by_density_of_states_microvolt_per_K": {"300 K": [-580, -382, -193, -57], "600 K": [-677, -479, -284, -108], "900 K": [-728, -530, -333, -146]}, "seebeck_coefficient_by_axis_microvolt_per_K": {"best conducting": {"300 K": [-650, -453, -260, -91], "600 K": [-726, -528, -330, -136], "900 K": [-760, -562, -364, -167]}, "second": {"300 K": [-644, -446, -253, -88], "600 K": [-726, -528, -330, -143], "900 K": [-768, -570, -372, -179]}, "third": {"300 K": [-633, -435, -243, -80], "600 K": [-718, -519, -322, -137], "900 K": [-765, -567, -369, -178]}}, "conductivity_over_relaxation_time_1e18_per_ohm_m_s": {"300 K": [0.016, 0.16, 1.6, 13], "600 K": [0.012, 0.12, 1.2, 10], "900 K": [0.0099, 0.099, 0.98, 8.7]}, "conductivity_over_relaxation_time_by_axis_1e18_per_ohm_m_s": {"best conducting": {"300 K": [0.021, 0.21, 2.1, 18], "600 K": [0.017, 0.17, 1.6, 14], "900 K": [0.013, 0.13, 1.3, 12]}, "second": {"300 K": [0.017, 0.17, 1.6, 13], "600 K": [0.013, 0.13, 1.3, 11], "900 K": [0.01, 0.1, 1.0, 9.3]}, "third": {"300 K": [0.011, 0.11, 1.0, 7.5], "600 K": [0.0076, 0.076, 0.74, 6.1], "900 K": [0.006, 0.06, 0.59, 5.2]}}, "fermi_level_above_the_conduction_band_bottom_eV": {"300 K": [-0.13, -0.07, 0.0, 0.09], "600 K": [-0.32, -0.2, -0.08, 0.07], "900 K": [-0.53, -0.35, -0.17, 0.03]}, "conductivity_mass_in_electron_masses": {"300 K": [1.7, 1.7, 1.8, 2.2], "600 K": [2.3, 2.3, 2.3, 2.7], "900 K": [2.8, 2.8, 2.9, 3.2]}, "seebeck_mass_in_electron_masses": {"300 K": [3.2, 3.2, 3.3, 3.1], "600 K": [3.0, 3.0, 3.0, 2.7], "900 K": [2.7, 2.7, 2.7, 2.5]}, "highest_power_factor_over_relaxation_time_1e10_W_per_m_K2_s": {"300 K": 13, "600 K": 21, "900 K": 26}, "doping_at_that_power_factor_per_cm3": {"300 K": 4e+20, "600 K": 6e+20, "900 K": 9e+20}, "seebeck_coefficient_at_that_power_factor_microvolt_per_K": {"300 K": -158, "600 K": -178, "900 K": -186}, "gap_of_these_bands_eV": 6.37}, "structure": {"cell": {"a": 5.209, "b": 6.384, "c": 9.373, "alpha": 106.23, "beta": 96.15, "gamma": 102.79}, "sites": [["Ca", "2i", 0.16, 0.283, 0.4859], ["Ca", "2i", 0.1777, 0.2733, 0.9515], ["S", "2i", 0.3313, 0.773, 0.8159], ["S", "2i", 0.3492, 0.7367, 0.3063], ["O", "2i", 0.1266, 0.8808, 0.897], ["O", "2i", 0.1614, 0.6211, 0.6618], ["O", "2i", 0.181, 0.6123, 0.1568], ["O", "2i", 0.2103, 0.9045, 0.3854], ["O", "2i", 0.3786, 0.5841, 0.3972], ["O", "2i", 0.3948, 0.6117, 0.8994], ["O", "2i", 0.3761, 0.1563, 0.7067]], "relaxed_in": "r²SCAN", "starting_structure": "a calculated one from the Alexandria database"}, "ground_state": {"method": "r²SCAN", "program": "dft", "energy_above_hull_meV_per_atom": 96, "magnetic_order": "none"}, "notes_on_the_results": {"notes": ["The bands are r²SCAN's, corrected by a fit to HSE06's own levels at 40 k-points. Near the edges the fit misses a point that is left out of it by about 4 meV, on average.", "The bands have a gap of 6.37 eV, against a gap of 5.22 eV in r²SCAN with spin–orbit coupling.", "Within 0.3 eV of their bottom, the conduction bands have minima at Γ (one valley), at a point near k = (0.36, −0.33, 0.29) (2 valleys), at the zone-boundary point k = (0.5, −0.5, 0) (one valley, 0.28 eV higher) and at a point near k = (0.12, −0.15, 0.08) (2 valleys, 0.29 eV higher). Here k is in the reciprocal axes of the conventional cell. Valleys with a barrier of under 15 meV between them count as one. Where two bands cross, the interpolation can make the crossing look like a valley.", "The sums count the calculated bands' states within 1.2 eV of the band edges, with BoltzTraP2's limit on the Fermi function's argument (fd._FD_XMAX) set to 60. For the second set, our script finds the mean squared velocity at each energy in bins of 0.005 meV, on up to eight randomly shifted k-meshes.", "BoltzTraP2 interpolated the bands from 1,867 k-points that symmetry leaves distinct, and misses further points near the edges by about 1 meV. The crystal's lattice planes lie up to 8.9 Å apart, so each k-point near a band edge was put on a line of 16 across the zone, at right angles to those planes. As a check, the sums were repeated with lines of half as many, and with a Fourier series that is smoother from one line to the next, each time with other random shifts. That changes the given tables of Seebeck coefficients and conductivities by 1% or less, with a coefficient's size taken as at least 86 μV/K and at most 500."]}, "run_times": {"this_property": ["r²SCAN+SOC single point with band energies, 6 runs (22 atoms, 40 k-points): from 20 s (bands at 10 k-points) to 3.1 min (bands at 71 k-points) on 16 vCPUs (Intel Xeon), summing to 7.8 min.", "Gaussian-process model of a hybrid's correction to the bands, 3 runs: 2 s each on 4 vCPUs (Intel Xeon), summing to 6 s.", "HSE06+SOC single point with band energies, 3 runs (22 atoms, 18 k-points, light settings): from 61 s to 1.9 min (both of those: bands at 9 k-points) on 32 vCPUs, summing to 4.1 min.", "r²SCAN+SOC single point with band energies, 17 runs (22 atoms, 40 k-points): from 56 s (bands at 92 k-points) to 3.6 min (bands at 91 k-points) on 16 vCPUs (Intel Xeon), summing to 37 min.", "BoltzTraP2, band interpolation and Boltzmann transport, 3 runs (22 atoms, 9 bands): from 22 s (935 irreducible k-points) to 47 s (1,867 irreducible k-points) on 4 vCPUs (AMD EPYC), summing to 1.9 min.", "BoltzTraP2, band interpolation and search for valleys (22 atoms, 9 bands, 316 irreducible k-points): 3 s on 4 vCPUs (AMD EPYC).", "Together these used 14 vCPU-hours."]}}